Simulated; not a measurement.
{"step": "SiH3CH3* → SiH2CH3* + H*", "covered_by": "CO*, 4 in the cell, or 3.6 a nm²", "face": "CoSi₂(111)", "about": "Part of a network of reactions for the thermal atomic layer deposition of CoSi2 on itself. The slab was cut from the crystal at rev-vdW-DF2's lattice (a = 5.349 Å), and is 10.7 Å thick, with its lowest 50% of atoms held and Si outermost. In rev-vdW-DF2 it had the lowest surface energy of 18 endings of 9 low-index faces that aren't polar, each in its smallest cell, at chemical potentials midway between those of the film's equilibria with its two neighbouring solids. In rev-vdW-DF2's tests of this slab with Cl, CO and an adatom, a finer k-mesh than the energies' moved an energy of adsorption by up to 0.02 eV (1.6%), a wider cell (where the site was the same) by 0.01 eV (1.2%), and more held layers by 0.09 eV (7.5%), where the percentages are of those energies' mean size.", "method": "Plane-wave PAW DFT in our DFT code. rev-vdW-DF2 made the structures and vibrations, from starts that learned potentials proposed, and r²SCAN+rVV10, optB88-vdW and RPBE are single points on those structures. optB88-vdW is close kin to rev-vdW-DF2, so their agreement shows little. RPBE has no dispersion, so it binds large fragments too weakly, to the slab and to each other. A star marks what is adsorbed. Energies are electronic, with no zero-point energy unless they say so. PET-MAD ran with D3 dispersion. The slab is Co36Si72, with its lowest 54 atoms held, in a cell of 1.12 nm² by 30 Å, with a dipole correction. Its k-mesh is 2×2 shifted for structures and 3×3 shifted for energies, which are extrapolated from a Gaussian smearing of 0.2 eV. Each energy had a search for lower electronic states. rev-vdW-DF2's also tested for a magnet, and the other methods have spin only where it found one. In a bond or a structure the slab's atoms are marked (s) and the layer's (l), and z is from the slab's highest atom under the layer alone. Atoms count as bonded within 1.22 times the sum of their covalent radii plus 0.1 Å, and hollows of different stacking aren't told apart. Wavenumbers are with the slab held still, so by the reduced mass the stretch of a bond to one of its atoms is too low, by up to about half where that atom is much the lighter. The layer is held still too, so the stretch of a heavy atom's bond to one of its light atoms can be several times too low. The layer's copies are spectators, and whatever the equation names is added to them. Every structure has that same count, which stay whole on the slab but are arranged anew, and its energy is taken against the layer alone, as its own search arranged it, which needn't be the lowest way. What is added can squeeze the spectators into the rest of a small cell, which can cost more than on a wide face at this coverage. Only a metal atom that is added, bare or in a complex, may bond to spectators, and not if one of its ligands is their like. Any other bond to one counts as another species, and so as another step. Whether such a layer would form, or last at a process's temperature, isn't tested here. Each reactant and product is at its lowest found, in a cell of its own with the whole layer. But SiH3CH3* was sought by landing the free molecule, so a lower form may lie behind a barrier. A path may pass through such a form, and the values still count from the given one.", "the_layer_alone_in_rev-vdW-DF2": {"copies_by_their_bonds": {"C to 1 Co": 4}}, "search": "The learned potential PET-MAD began 18 scans and 40 guesses with the bonds half made, tried tops in 112 further arrangements of the spectators, and refined the lowest. DFT tried 3 of its lowest paths, and a lower one may exist. Moves between sites, of the spectators too, are taken to be faster than the step.", "known_errors": ["Against 15 barriers of small molecules on Ru, Rh, Ir and NiAl, derived from measurements (three are those of functionals that match molecular beams, one of them RPBE), the mean absolute error was 0.41 eV (46% of the mean size) in rev-vdW-DF2, 0.50 (55%) in r²SCAN+rVV10, 0.35 (39%) in optB88-vdW and 0.16 (18%) in RPBE. On average rev-vdW-DF2 put the 7 from the gas 0.56 eV (77%) too low, the 5 splittings on the surface 0.29 eV (31%) too low and the 3 recombinations 0.28 eV (22%) too high. In rev-vdW-DF2, 29 differences between them of over 0.2 eV (0.87 on average) were 58% off, and 86% had the right sign. So rev-vdW-DF2 missed our pass mark (0.2 eV and 25%, with differences under 50% off and 85% right in sign). RPBE met it. Trends between faces are barely tested. No measured case had a halogen, a precursor or a large ligand, or was on Mo or a silicide.", "That check is of clean faces. Among spectators only two values were checked, water's binding among O on Ru and CO's barrier to burning among O on Rh (with 0.44 of a layer, against the measured 0.5), and the mean absolute error was 0.18 eV (20% of the mean size) in rev-vdW-DF2, 0.33 (37%) in r²SCAN+rVV10, 0.18 (21%) in optB88-vdW and 0.27 (30%) in RPBE. These are too few for a pass.", "A lower arrangement may exist. A fragment that is no step's reactant has seldom had such a start.", "Of 161 random states and tops on covered faces, a search twice as long from another seed found one lower by over 0.1 eV for 29 (18%), by 1.12 eV at most, and only a higher one for 25. It found one for 1 of the 2 that had none.", "In 14 random cases with no spin in the narrower cells, VASP's r²SCAN+rVV10 gave the saddles' heights over their two ends within 0.008 eV of this program's on average (1.0% of their mean size), and 0.04 eV at worst."], "outcome": "The top is a saddle that was converged on DFT's forces, with a negative curvature along its mode. DFT relaxations from its two sides gave the structures before and after it. Those could stop at 0.05 eV/Å, so either may be a shelf and no true minimum.", "top_above_the_reactants_eV": {"covered": {"rev-vdW-DF2": 0.6, "r²SCAN+rVV10": 0.52, "optB88-vdW": 0.69, "RPBE": 0.71, "range": "0.19 eV, 30% of their mean size (0.17 eV without RPBE)"}, "clean": {"r²SCAN+rVV10": 0.24, "optB88-vdW": 0.5, "RPBE": 0.54}}, "top_above_the_free_molecule_eV": {"covered": {"rev-vdW-DF2": 0.23, "r²SCAN+rVV10": 0.16, "optB88-vdW": 0.23, "RPBE": 0.89, "range": "0.73 eV, 193% of their mean size (0.07 eV without RPBE)", "signs": "agree"}, "clean": {"r²SCAN+rVV10": -0.04, "optB88-vdW": 0.16, "RPBE": 0.68}}, "top_above_the_products_eV": {"covered": {"rev-vdW-DF2": 1.09, "r²SCAN+rVV10": 1.32, "optB88-vdW": 1.02, "RPBE": 0.9, "range": "0.42 eV, 39% of their mean size (0.30 eV without RPBE)"}, "clean": {"r²SCAN+rVV10": 1.47, "optB88-vdW": 1.29, "RPBE": 1.26}}, "reaction_energy_eV": {"covered": {"rev-vdW-DF2": -0.49, "r²SCAN+rVV10": -0.8, "optB88-vdW": -0.33, "RPBE": -0.18, "range": "0.62 eV, 138% of their mean size (0.47 eV without RPBE)", "signs": "agree"}, "clean": {"rev-vdW-DF2": -0.95, "r²SCAN+rVV10": -1.23, "optB88-vdW": -0.78, "RPBE": -0.72}}, "rise_of_the_top_from_the_clean_face_eV": {"r²SCAN+rVV10": 0.2, "optB88-vdW": 0.08, "RPBE": 0.21, "signs": "agree"}, "rates": {"about": "By transition-state theory, at kT/h over the highest in free energy of the top and the two sides, with no tunnelling, diffusion or count of equivalent paths. Where two fragments meet, a constant is per site, and is to be multiplied by both coverages. The adsorbate's atoms vibrate harmonically on a rigid slab, with imaginary modes and those under 50 cm⁻¹ raised to that, which understates the entropy of what is loosely bound. They leave out the layer's own vibrations and the entropy of its arrangements.", "°C": [200, 300, 400], "forward": {"rev-vdW-DF2_zero_point_change_to_the_top_eV": -0.07, "rev-vdW-DF2_prefactor_over_the_top_at_300_°C_per_s": "1.5e+12", "log10_rate_constant_per_s": {"rev-vdW-DF2": [6.5, 7.5, 8.2], "r²SCAN+rVV10": [7.3, 8.2, 8.8], "optB88-vdW": [5.5, 6.7, 7.5], "RPBE": [5.3, 6.5, 7.4], "range": [2.0, 1.7, 1.4], "range_without_RPBE": [1.8, 1.5, 1.3]}}, "backward": {"rev-vdW-DF2_zero_point_change_to_the_top_eV": -0.07, "rev-vdW-DF2_prefactor_over_the_top_at_300_°C_per_s": "1.1e+14", "log10_rate_constant_per_s": {"rev-vdW-DF2": [3.0, 5.0, 6.5], "r²SCAN+rVV10": [0.6, 3.0, 4.7], "optB88-vdW": [3.8, 5.7, 7.0], "RPBE": [5.1, 6.7, 7.9], "range": [4.5, 3.7, 3.2], "range_without_RPBE": [3.2, 2.7, 2.3]}}, "from_the_gas": {"about": "Of an ideal gas that is trapped at every collision, and then either leaves or takes this step, on 15 sites a nm². It assumes a free way to where the path begins, which may be a ready hole in the layer, so the real chance may be orders of magnitude lower.", "collisions_per_site_and_s_at_10_Pa": [12000.0, 11000.0, 10000.0], "log10_chance_per_collision_if_the_way_in_is_free": {"rev-vdW-DF2": [-5.3, -4.8, -4.4], "r²SCAN+rVV10": [-4.5, -4.1, -3.8], "optB88-vdW": [-5.3, -4.8, -4.4], "RPBE": [-12.2, -10.5, -9.2], "range": [7.7, 6.4, 5.4], "range_without_RPBE": [0.8, 0.7, 0.6]}}}, "in_rev-vdW-DF2": {"apart": {"SiH3CH3*": "it lies clear of the slab", "SiH2CH3*": "Si to 1 Co and 1 Si; H to 1 Si", "H*": "H to 1 Si"}, "along_the_path": {"before": {"eV_against_the_top_on_the_structures_mesh": -0.52, "parting_Si5–H6_Å": 1.51, "bonded": "no bond to the slab"}, "top": {"eV_against_the_top_on_the_structures_mesh": 0.0, "parting_Si5–H6_Å": 1.75, "bonded": "Si to 1 Si; H to 1 Si"}, "after": {"eV_against_the_top_on_the_structures_mesh": -0.76, "parting_Si5–H6_Å": 2.63, "bonded": "Si to 1 Si; H to 1 Co and 1 Si"}}, "at_the_top": {"bonds_to_the_slab_Å": {"Si5–Si(s)": [2.62], "H6–Si(s)": [1.65]}, "own_bonds_Å": {"C1–H2": 1.1, "C1–H3": 1.1, "C1–H4": 1.1, "C1–Si5": 1.87, "Si5–H6": 1.75, "Si5–H7": 1.49, "Si5–H8": 1.49}, "bader_charge_e": -0.16, "bader_charges_e": {"C1": -0.74, "H2": 0.03, "H3": 0.03, "H4": 0.04, "Si5": 2.42, "H6": -0.68, "H7": -0.64, "H8": -0.63}, "work_function_eV": {"the_layer_alone": 5.38, "with_it": 4.83}, "wavenumbers_cm-1": "580i 38 46 88 131 141 297 467 527 627 686 729 816 850 898 1237 1395 1399 1506 2148 2164 2944 3019 3027", "to_the_nearest_spectators_Å": ["H8–O(l) 2.94", "H7–O(l) 3.01", "H3–O(l) 3.50"], "structure_Å": "C1 0.00 0.00 3.41; H2 0.04 -1.09 3.26; H3 0.92 0.45 3.01; H4 -0.04 0.20 4.49; Si5 -1.50 0.75 2.59; H6 -1.51 -0.32 1.19; H7 -2.80 0.21 3.10; H8 -1.51 2.24 2.65; Si(s) -1.47 0.78 -0.03; O(l) -1.41 5.18 2.63; O(l) -5.24 -1.49 2.63; O(l) 4.14 1.77 2.63"}}, "notes": ["In RPBE the reactant lies above the free molecule at this structure, so barriers and rates from that state mean little there."], "doubts": ["The barrier to getting through the layer from the gas has no estimate here, and may be what limits this step."], "run_times": ["a search for a fragment's layers with the learned potential PET-MAD (144 atoms): 5,457 s on 16 vCPUs (AMD EPYC).", "anneals by molecular dynamics, and relaxations with a learned potential, and not DFT (116 atoms): 148 s on one shared H100.", "relaxations with a learned potential, and not DFT (116 atoms): 1 s on one shared H100.", "rev-vdW-DF2 relaxation of a slab in our DFT code, 4 runs (116 atoms): 76 to 134 s each on 16 vCPUs (AMD EPYC).", "rev-vdW-DF2 single point on a slab in our DFT code, with a search for lower electronic states, 4 runs (116 to 124 atoms): 44 to 869 s each on 16 vCPUs (AMD EPYC, Intel Xeon).", "a search for a fragment's poses with the learned potential PET-MAD (116 atoms): 363 s on 16 vCPUs (AMD EPYC).", "a search for a step's saddles with the learned potential PET-MAD, 2 runs (116 to 124 atoms): 3,628 to 4,898 s each on 16 vCPUs (AMD EPYC, Intel Xeon).", "a search for a fragment's poses among spectators with the learned potential PET-MAD (124 atoms): 989 s on 16 vCPUs (Intel Xeon).", "rev-vdW-DF2 search for a saddle and its ends in our DFT code, with the learned potential PET-MAD choosing the steps (124 atoms): 1,659 s on 16 vCPUs (AMD EPYC).", "r²SCAN+rVV10 single point on a slab in our DFT code, with a search for lower electronic states, 2 runs (116 to 124 atoms): 610 to 807 s each on 16 vCPUs (Intel Xeon).", "optB88-vdW single point on a slab in our DFT code, with a search for lower electronic states, 2 runs (116 to 124 atoms): 82 to 160 s each on 16 vCPUs (AMD EPYC, Intel Xeon).", "RPBE single point on a slab in our DFT code, with a search for lower electronic states, 2 runs (116 to 124 atoms): 39 to 63 s each on 16 vCPUs (AMD EPYC).", "rev-vdW-DF2 force constants of an adsorbate by finite differences in our DFT code, 2 runs (124 atoms): 425 to 468 s each on 16 vCPUs (AMD EPYC)."]}